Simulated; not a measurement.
{"formula": "Sb5O7I", "space_group": "P-62c", "property": "band gap", "method": {"name": "HSE06, without phonons or spin–orbit coupling, but for the values that name the coupling", "program": "dft", "known_error": "In our tests on 31 oxides and halides of Zn, Cd, Ga, In, Ge, Sn or Sb, HSE06's gap was nearly always narrower than the measured one, by 0.55 eV on average."}, "notes": ["The change that spin–orbit coupling makes to the gap is from HSE06 made self-consistent with it.", "HSE06's band edges weren't searched for again with the coupling, so its gap with that may really be narrower.", "The remaining notes are on the crystal's structure and ground state.", "A real form can lie above another if it is made at high pressure or temperature. DFT can also misrank two forms, as r²SCAN puts rutile above anatase, and hcp Co above bcc."], "caution": "The crystal's structure or ground state is in some doubt; see the notes after the results.", "values": {"band_gap_eV": 3.47, "gap_type": "indirect", "valence_top_at": "Γ", "conduction_bottom_at": "M", "least_direct_gap_eV": 3.56, "least_direct_gap_at": "M", "band_gap_with_spin_orbit_eV": 3.3, "least_direct_gap_with_spin_orbit_eV": 3.37}, "measured": ["Measured on Sb5O7I (2MC, P21/c): optical gap 3.3 eV (single crystal, 298 K, optical absorption edge)."], "structure": {"cell": {"a": 6.774, "c": 12.61}, "sites": [["Sb", "4f", "1/3", "2/3", 0.5488], ["Sb", "6h", 0.0373, 0.3565, 0.25], ["O", "2c", "1/3", "2/3", 0.25], ["O", "12i", 0.058, 0.5532, 0.6392], ["I", "2a", 0, 0, 0]], "relaxed_in": "r²SCAN+rVV10", "starting_structure": "a calculated one from the Materials Project"}, "ground_state": {"method": "r²SCAN+rVV10", "program": "dft", "energy_above_hull_meV_per_atom": 11, "band_gap_eV": 2.91, "band_gap_with_spin_orbit_eV": 2.75, "magnetic_order": "none"}, "notes_on_the_results": {"notes": ["The remaining notes are on the crystal's structure and ground state.", "Another structure of this formula, a measured one (COD 2106366) in space group P2_1/c, lies 7 meV per atom below the crystal.", "The ground state's band edges weren't searched for again with spin–orbit coupling, so its gap with that may be too wide."]}, "run_times": {"this_property": ["HSE06 single point with band energies, 2 runs (26 atoms): 24 s (18 k-points, bands at 1 k-point) and 49 s (32 k-points, bands at 2 k-points) on 16 vCPUs (AMD EPYC).", "HSE06+SOC single point with band energies (26 atoms, 18 k-points, bands at 1 k-point): 3.8 min on 32 vCPUs (Intel Xeon).", "Together these used 2.4 vCPU-hours."]}}